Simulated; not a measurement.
{"formula": "TlBa5I5", "space_group": "C2/m", "property": "relaxed structure and formation energy", "method": {"name": "r²SCAN+rVV10", "program": "dft"}, "notes": ["A learned potential took the relaxation's first steps, and DFT finished it. No distortion of lower symmetry was looked for, except any that an order of spins or orbitals brings, so the crystal may be unstable against one.", "The values with spin–orbit coupling rest on a further run, with no atom moved. All the others leave it out.", "The hull is built from a list of measured and predicted phases of these elements, in the same method. Most of those were relaxed by a learned potential and then loosely by DFT, which in a few left the potential's cell as it was.", "Without spin–orbit coupling, which lowers free atoms of Tl, Pb, Bi and Po, the cohesive energy is too high.", "A label such as Ba1 counts that element's sites, in the structure's order.", "Our list of phases has no other structure of this formula, so none was compared."], "caution": "Some of these results are doubtful; see the notes after them.", "values": {"formation_energy_eV_per_atom": -1.546, "energy_above_hull_meV_per_atom": 23, "cohesive_energy_eV_per_atom": 3.43, "band_gap_eV": 0.0, "states_at_fermi_level_per_eV_per_atom": 0.21, "unenhanced_sommerfeld_coefficient_mJ_per_K2_per_mol_of_atoms": 0.49, "density_g_per_cm3": 4.83, "volume_Å3_per_atom": 47.72, "magnetic_order": "none", "formation_energy_with_spin_orbit_eV_per_atom": -1.549, "band_gap_with_spin_orbit_eV": 0.0, "states_at_fermi_level_with_spin_orbit_per_eV_per_atom": 0.26, "dimensions_of_bonding": 3, "is_polar": false, "nearest_neighbours_Å": {"Tl–Ba": 3.33, "Ba–I": 3.51}, "neighbours": {"Tl": "6 Ba (2 at 3.33, 2 at 3.35 and 2 at 3.50 Å) [octahedron]", "Ba1": "2 Tl at 3.50 Å and 4 I (2 at 3.61 and 2 at 3.66 Å)", "Ba2 and Ba3": "1 Tl at 3.33 to 3.35 Å and 5 I at 3.51 to 3.63 Å", "I1": "4 Ba (2 at 3.51 and 2 at 3.52 Å)", "I2 and I3": "5 Ba at 3.51 to 3.66 Å"}, "lowest_mixture_of_other_formulas": [{"formula": "TlBa5I4", "space_group": "I4/m", "share_of_atoms": 0.682, "formation_energy_eV_per_atom": -1.427, "structure_is_from": "Alexandria"}, {"formula": "BaI2", "space_group": "Pnma", "share_of_atoms": 0.273, "formation_energy_eV_per_atom": -2.096, "structure_is_from": "the Materials Project"}, {"formula": "BaTl", "space_group": "Cmcm", "share_of_atoms": 0.045, "formation_energy_eV_per_atom": -0.551, "structure_is_by_analogy": true}], "energy_above_that_mixture_meV_per_atom": 23}, "structure": {"cell": {"a": 15.796, "b": 6.996, "c": 10.047, "beta": 109.01}, "sites": [["Tl", "2a", 0, 0, 0], ["Ba", "2b", 0, 0.5, 0], ["Ba", "4i", 0.157, 0, 0.8417], ["Ba", "4i", 0.1553, 0, 0.3175], ["I", "2c", 0, 0, 0.5], ["I", "4i", 0.321, 0, 0.6594], ["I", "4i", 0.3341, 0, 0.1766]], "relaxed_in": "r²SCAN+rVV10", "before_relaxation": {"source": "a calculated one from the Alexandria database", "space_group": "C2/m", "cell": {"a": 16.483, "b": 7.077, "c": 10.234, "beta": 108.64}, "sites": [["Tl", "2a", 0, 0, 0], ["Ba", "2b", 0, 0.5, 0], ["Ba", "4i", 0.1493, 0, 0.8384], ["Ba", "4i", 0.1524, 0, 0.3127], ["I", "2c", 0, 0, 0.5], ["I", "4i", 0.3122, 0, 0.6629], ["I", "4i", 0.3246, 0, 0.1596]]}}, "notes_on_the_results": {"notes": ["The states at the Fermi level are averaged over about 0.1 eV. Its bands overlap so little that this average may be what gives it most of them, so they and the Sommerfeld coefficient are only rough.", "Through its 4 I, Ba1 shares edges with 2 Ba, and corners with 12 Ba (Ba–I–Ba 85 to 177°). Through its 5 I, Ba2 shares edges with 6 Ba, and corners with 7 Ba (Ba–I–Ba 83 to 180°). Through its 5 I, Ba3 shares edges with 5 Ba, and corners with 9 Ba (Ba–I–Ba 83 to 180°). That count leaves out Tl.", "The formation energy is relative to hcp Tl, bcc Ba and solid I₂.", "No moments survive from a start with parallel spins.", "It has no gap, as the valence and conduction bands overlap, by at least 0.09 eV.", "With spin–orbit coupling it has no gap, as the valence and conduction bands overlap by at least 0.19 eV. Without it there is none, as they overlap by at least 0.09 eV. The two overlaps come from different k-points, so a change in them needn't all be the coupling's."], "on_the_method": {"known_error": "On compounds with a large volume per atom in our tests, it missed measured formation enthalpies by 0.06 eV per atom and volumes by 1.7% on average. Its competing phases and elements may have used any of our builds. Put on one zero, their energies agreed within 0.13 meV per atom in nine of ten, but about one magnetic run in fifty ended in another state."}}, "run_times": {"relaxation_and_ground_state": ["The learned potential PET-MAD, first guess at the structure, which DFT may not use (11 atoms): 12 s on 4 vCPUs (Intel Xeon).", "r²SCAN+rVV10 single point, 2 runs (11 atoms, spin-polarised): 11 s (36 k-points, light settings) and 19 s (30 k-points) on 16 vCPUs (Intel Xeon).", "r²SCAN+rVV10 single point (11 atoms, 36 k-points, light settings): 17 s on 4 vCPUs (Intel Xeon).", "r²SCAN+rVV10 relaxation, 2 runs (11 atoms): 36 s (72 k-points, 7 steps) and 36 s (200 k-points, 2 steps) on 16 vCPUs (Intel Xeon).", "r²SCAN+rVV10 single point with band energies, 3 runs (11 atoms, 100 k-points): from 12 s (bands at 40 k-points) to 27 s (bands at 41 k-points) on 16 vCPUs, summing to 52 s.", "r²SCAN+rVV10 single point with density of states (11 atoms, 36 k-points, 288-point k-mesh for the density of states): 17 s on 16 vCPUs (Intel Xeon).", "r²SCAN+rVV10+SOC single point with density of states (11 atoms, 36 k-points, 288-point k-mesh for the density of states): 62 s on 16 vCPUs (Intel Xeon).", "r²SCAN+rVV10+SOC single point with band energies (11 atoms, 36 k-points, bands at 13 k-points): 12 s on 16 vCPUs (AMD EPYC).", "Together these used 67 vCPU-minutes."]}}